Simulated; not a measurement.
{"material": "amorphous Ge₇₈Pb₂₂ oxide", "nominal_atomic_percent": {"Ge": 28.06, "O": 64.03, "Pb": 7.91}, "how_its_cells_were_made": "The learned potential PET-MAD-S 1.6 cooled 6 melts of about 100 atoms (starting temperature 3300 to 3700 K) at 73 to 82 K/ps, with its pressure corrected to DFT's, to 45% of their starting temperature, and then to 300 K in a few ps. VASP, in r²SCAN+rVV10 without spin, then relaxed each glass's atoms and volume at 0 K. Springs kept the hot anions from pairing. So fast a quench leaves more disorder than a real glass has, and the composition may really crystallise or unmix.", "cell": "Number 6 of 6. One cell's values scatter about the glass's.", "atoms_in_the_cell": {"Ge": 28, "O": 64, "Pb": 8}, "structure": {"method": "A learned potential's quench, last relaxed in r²SCAN+rVV10 by our DFT code.", "cubic_cell_side_angstrom": 11.426, "positions_angstrom": {"Ge": [[1.3, 2.42, 5.45], [10.94, 7.73, 4.08], [11.05, 6.42, 6.75], [8.02, 2.35, 3.55], [4.34, 6.66, 10.06], [1.6, 2.42, 1.73], [4.72, 8.64, 3.05], [8.2, 1.93, 8.32], [3.37, 3.92, 3.59], [10.13, 3.29, 1.82], [7.18, 3.8, 6.28], [0.06, 10.51, 10.05], [9.49, 11.13, 4.1], [2.11, 6.81, 2.58], [0.54, 10.79, 1.76], [4.55, 9.26, 6.44], [3.57, 10.61, 1.05], [10.21, 3.64, 6.57], [7.41, 7.1, 9.8], [3.09, 9.56, 9.49], [8.44, 5.39, 0.61], [9.5, 1.14, 10.94], [6.1, 10.84, 8.33], [2.3, 4.99, 11.42], [1.92, 7.87, 5.72], [3.9, 1.06, 10.01], [5.78, 6.35, 7.33], [8.57, 9.83, 9.85]], "O": [[10.96, 4.86, 7.58], [3.75, 2.7, 9.6], [10.02, 7.64, 7.35], [11.04, 0.8, 10.11], [4.03, 5.41, 11.25], [7.0, 4.69, 1.31], [3.0, 2.36, 2.76], [9.95, 4.46, 0.55], [8.92, 3.77, 3.02], [9.44, 1.45, 3.99], [0.53, 8.79, 5.13], [0.28, 3.26, 2.52], [7.01, 2.6, 5.01], [2.63, 7.0, 4.41], [3.68, 9.52, 11.15], [1.63, 5.14, 9.81], [8.56, 8.21, 10.57], [7.12, 9.49, 8.92], [4.55, 9.48, 4.59], [5.84, 7.43, 10.54], [2.45, 5.06, 2.61], [1.37, 2.11, 7.17], [10.95, 6.21, 4.99], [4.56, 9.51, 8.38], [11.23, 3.34, 5.21], [1.35, 6.84, 7.04], [2.98, 7.67, 9.59], [1.61, 6.43, 0.74], [8.12, 5.61, 10.33], [3.78, 0.8, 0.39], [1.18, 0.85, 4.71], [2.68, 3.55, 5.16], [8.56, 2.27, 10.0], [5.68, 10.67, 6.58], [7.7, 0.3, 8.01], [2.79, 9.16, 6.55], [5.04, 4.15, 3.25], [2.05, 3.3, 0.31], [1.26, 9.45, 9.31], [9.67, 2.18, 7.38], [5.53, 0.49, 9.57], [2.18, 10.29, 2.13], [8.55, 11.07, 11.09], [3.53, 7.78, 2.1], [8.75, 4.5, 6.03], [7.29, 6.82, 8.07], [6.27, 7.88, 2.91], [0.48, 7.55, 2.64], [9.95, 10.67, 5.7], [9.31, 8.29, 4.01], [11.43, 9.93, 0.3], [0.89, 0.96, 1.13], [4.69, 5.77, 8.55], [10.12, 9.92, 9.06], [2.77, 11.36, 9.29], [8.65, 6.67, 1.77], [10.65, 10.51, 2.86], [5.97, 5.06, 6.16], [9.63, 1.73, 1.14], [4.92, 10.21, 2.13], [6.85, 1.72, 2.46], [7.82, 10.61, 3.84], [6.96, 3.08, 7.84], [5.25, 7.64, 6.31]], "Pb": [[7.07, 5.77, 3.39], [8.18, 8.9, 1.98], [5.45, 3.11, 1.16], [0.64, 11.12, 6.58], [0.56, 7.1, 10.04], [2.64, 3.88, 8.07], [8.54, 8.89, 6.21], [5.75, 0.22, 4.07]]}}, "density": {"method": "The volume that VASP's r²SCAN+rVV10 gave after the learned potential's quench.", "known_error": "It was 4% from the measured density (root mean square) in 45 oxide glasses and dense films.", "g_per_cm3": 5.25}, "thermal_conductivity": {"method": "Calculated by the harmonic theory of Allen and Feldman, in r²SCAN+rVV10 without spin, by our plane-wave PAW DFT code. That relaxed the cell's atoms again at its volume, to 0.003 eV/Å, and found its force constants by perturbation theory, at 500 eV and Γ. They were interpolated to 4×4×4 wavevectors, with the long-ranged forces of the Born charges. A mode's diffusivity sums its couplings to the others by the heat flux, and we gave that sum's delta function a Gaussian's standard deviation of 1 meV, which is four spacings of the lower half of the modes. The modes have Bose–Einstein statistics, and the structure is frozen at every temperature. Anharmonicity, the long free paths of sound waves, any electrons' heat and a film's interfaces are left out.", "known_error": "It usually reads low, and it failed its check on films. For about 55 bulk oxide glasses at room temperature, it gave a median 0.8 of the measured value, and 0.65 to 1.1 for eight in ten. About a quarter of those were measured as diffusivities, which we multiplied by our own heat capacities. For 19 oxide and nitride films the median was 0.8 too, but that range was 0.5 to 1.6, and it predicted the changes between one laboratory's films no better than assuming none. In–Zn and In–Ga–Zn oxides read 0.45 to 0.75, and no oxide of Hf or Zr could be checked. Other temperatures are nearly unchecked, and the cold values can be much lower still, as Si₃N₄'s was at 100 K.", "at_300_k_w_per_m_k": 0.47, "along_x_y_and_z_at_300_k_w_per_m_k": [0.465, 0.496, 0.448], "by_temperature_w_per_m_k": {"100 K": 0.282, "150 K": 0.359, "200 K": 0.409, "250 K": 0.444, "300 K": 0.47, "400 K": 0.504, "500 K": 0.524, "600 K": 0.536}}, "dielectric_response": {"method": "Perturbation theory in r²SCAN+rVV10 by our DFT code, on a shifted 2×2×2 mesh, with the ions' part from the harmonic modes at Γ. One soft mode can dominate that part in a cell.", "known_error": "These weren't themselves checked against measurements. In 356 oxide cells both constants were a median 2% above those of a method in VASP, whose static constant erred by about 25% against measured oxides. That one was 1.6 to 1.8 times too high for five of nine films with much La or Zr, and only 0.4 to 0.6 of the four highest measured constants, those of Nb₂O₅, SrTa₂O₆, LaLuO₃ and a bismuth borate.", "electronic_dielectric_constant": 3.35, "static_dielectric_constant": 10.1, "mean_born_charges_e": {"Ge": 3.4, "O": -1.85, "Pb": 2.92}}, "run_times": ["r²SCAN+rVV10 relaxation, perturbation theory with a field and Allen–Feldman sums in our DFT code (100 atoms): 690 s on 16 vCPUs (AMD EPYC)."]}